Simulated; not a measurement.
{"formula": "KSb2O4(PO4)", "space_group": "C2/c", "property": "elastic stiffness", "method": {"name": "r²SCAN, from the stresses under strains of about 1% with the atoms relaxed, at 0 K", "program": "dft", "known_error": "In our tests of r²SCAN on semiconductors and insulators without moments, the bulk modulus was typically 6% from the measured one (167 crystals), and the shear modulus 4%, mostly too high (57)."}, "notes": ["The constants are the independent ones, in Voigt's notation, with x along a and y in the plane of a and b.", "The first three moduli are a polycrystal's, as Hill's means of Reuss's and Voigt's bounds, and they give the sound speeds and the Debye temperature. The hydrostatic bulk modulus is a single crystal's, in the limit of zero pressure. The minimum conductivity is Cahill's estimate of what vibrations alone would carry in the same solid fully disordered, at high temperature, and isn't the crystal's.", "An elastically stable crystal can still have unstable vibrations.", "The values leave out spin–orbit coupling.", "The remaining notes are on the crystal's structure and ground state.", "The gap in r²SCAN is typically 20 to 30% too narrow, by our tests."], "values": {"bulk_modulus_GPa": 85.0, "shear_modulus_GPa": 53.7, "young_modulus_GPa": 133, "poisson_ratio": 0.24, "elastically_stable": true, "elastic_constants_GPa": {"C11": 116, "C12": 48.4, "C13": 42.8, "C22": 202, "C23": 62.1, "C33": 181, "C44": 57.4, "C55": 53.2, "C66": 49.9, "C15": 20.1, "C25": 2.7, "C35": 2.1, "C46": 0.5}, "density_g_per_cm3": 4.46, "hydrostatic_bulk_modulus_GPa": 80.4, "bulk_modulus_bounds_GPa": [80.4, 89.5], "shear_modulus_bounds_GPa": [52.2, 55.2], "universal_anisotropy_index": 0.4, "bulk_over_shear_modulus": 1.58, "young_moduli_along_x_y_z_GPa": [93.0, 170, 154], "linear_compressibilities_along_x_y_z_per_TPa": [6.96, 2.36, 3.11], "longitudinal_sound_speed_km_per_s": 5.93, "transverse_sound_speed_km_per_s": 3.47, "mean_sound_speed_km_per_s": 3.85, "debye_temperature_K": 479, "minimum_lattice_thermal_conductivity_W_per_m_K": 1.2}, "structure": {"cell": {"a": 12.338, "b": 7.111, "c": 15.078, "beta": 95.81}, "sites": [["K", "8f", 0.0282, 0.1209, 0.3843], ["Sb", "8f", 0.1768, 0.3686, 0.9369], ["Sb", "8f", 0.2483, 0.3729, 0.2533], ["P", "8f", 0.1011, 0.3871, 0.606], ["O", "8f", 0.0149, 0.3672, 0.9381], ["O", "8f", 0.1111, 0.4497, 0.1736], ["O", "8f", 0.1279, 0.1989, 0.6537], ["O", "8f", 0.1616, 0.1804, 0.8421], ["O", "8f", 0.1659, 0.4224, 0.3547], ["O", "8f", 0.1667, 0.1669, 0.0285], ["O", "8f", 0.1757, 0.4212, 0.5322], ["O", "8f", 0.1843, 0.1219, 0.2472]], "relaxed_in": "r²SCAN", "starting_structure": "a calculated one from the Materials Project"}, "ground_state": {"method": "r²SCAN", "program": "dft", "energy_above_hull_meV_per_atom": 0, "magnetic_order": "none"}, "run_times": {"this_property": ["r²SCAN relaxation in a fixed cell for the elastic constants, 9 runs (48 atoms, 30 k-points): from 35 s to 2.1 min (both of those: 6 steps) on 16 vCPUs, summing to 11 min."]}}